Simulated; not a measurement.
{"formula": "URuSn", "space_group": "P-62m", "property": "electric field gradients and quadrupole couplings", "method": {"name": "r²SCAN", "program": "dft", "known_error": "In our tests on 74 crystals, none a known magnet or with a U, 83 quadrupole couplings lay typically 10% from the measured ones, but small ones can be far off, and in four salts with nearly degenerate d orbitals Fe's Mössbauer splittings were mostly 1.6 to 3 times too large."}, "notes": ["The gradients are for atoms at rest. Vzz is the tensor's principal value of largest size. A coupling is the size of eQVzz/h, for the isotope's tabulated quadrupole moment Q (Stone, IAEA, INDC(NDS)-0833, 2021). A site's number counts its element's sites in the structure's order.", "Spin–orbit coupling is left out, which can move the gradients at and beside U and Sn. In our tests it moved some heavy elements' by next to nothing, and Bi's in Bi₂Se₃ by over half.", "The remaining notes are on the crystal's structure and ground state.", "A partly filled 5f shell has several states in r²SCAN, and a calculation can end in one that is up to 0.1 eV per atom above the lowest, with another gap and another ranking of the magnetic orders. In our tests, r²SCAN's volumes for metals with moments on uranium ran from 4% too small to 7% too large.", "DFT can miss strong correlation in the 5f bands of uranium, so the real states at the Fermi level may be quite different.", "r²SCAN can give a metal moments that are too large, or that the real one lacks, and can choose the wrong order."], "caution": "Some of these results are doubtful; see the notes after them.", "values": {"sites": {"U": {"Vzz_1e21_V_per_m2": null}, "Ru1": {"Vzz_1e21_V_per_m2": 3.51, "asymmetry": 0.78, "Vzz_axis": "along c", "isotope": "101Ru", "quadrupole_coupling_size_MHz": 39.0, "highest_NQR_line_MHz": 10.7}, "Ru2": {"Vzz_1e21_V_per_m2": 16.4, "asymmetry": 0.09, "Vzz_axis": "along c", "isotope": "101Ru", "quadrupole_coupling_size_MHz": 183, "highest_NQR_line_MHz": 54.7}, "Sn": {"Vzz_1e21_V_per_m2": -8.86, "asymmetry": 0.12}}}, "structure": {"cell": {"a": 7.34, "c": 4.022}, "sites": [["U", "3f", 0.4183, 0, 0], ["Ru", "1a", 0, 0, 0], ["Ru", "2d", "1/3", "2/3", 0.5], ["Sn", "3g", 0.7489, 0, 0.5]], "relaxed_in": "r²SCAN", "starting_structure": "a calculated one from the Materials Project"}, "ground_state": {"method": "r²SCAN", "program": "dft", "energy_above_hull_meV_per_atom": 0, "magnetic_order": "antiferromagnetic"}, "notes_on_the_results": {"notes": ["In 10²¹ V/m², Vzz comes out as +17.5 (asymmetry 0.72) at U. That isn't given as a value, since the f shell may be partly filled, and this calculation can't be relied on for which of its orbitals are filled.", "By Löwdin's projections, Ru1's d orbitals hold 7.51 electrons, and dxy + dx²−y² − (dxz + dyz)/2 − dz² is +0.07, with z along the axis of Vzz; Ru2's d orbitals hold 7.37 electrons, and dxy + dx²−y² − (dxz + dyz)/2 − dz² is −0.03, with z along the axis of Vzz. These counts move charge from anions to cations, so they compare only between sites with like neighbours, and to about 0.03 electron. A positive imbalance makes Vzz more positive, but uneven p orbitals, which aren't counted, often outweigh it.", "At Sn, a coarser mesh of k-points may change the gradient by up to a quarter, or by 0.04 × 10²¹ V/m² where it is small.", "The gradients are those of the magnetic state, whose order, uneven filling of the orbitals or slight distortion can give a site a gradient or an asymmetry that the structure's symmetry forbids. Where it makes a site's atoms differ, the largest is given. Vzz runs from −13.9 to +17.5 at U and from −8.86 to −7.10 at Sn. An NQR line leaves out the hyperfine field of that order, which would split it.", "The remaining notes are on the crystal's structure and ground state.", "The ground state's moments on uranium are the spins alone, without the orbital moments that spin–orbit coupling brings. The real moments on uranium, and their order, may be quite different, and in many such metals they vanish.", "In its magnetic order, a distortion strains the crystal by up to 0.8% and shifts atoms by up to 0.04 Å, which is averaged out in the structure that is given."]}, "run_times": {"this_property": ["r²SCAN single point with electric field gradients, 2 runs (18 atoms, spin-polarised): 2.8 min (245 k-points) and 6.0 min (576 k-points) on 16 vCPUs (AMD EPYC).", "r²SCAN single point (18 atoms, 245 k-points, spin-polarised): 2.2 min on 16 vCPUs (AMD EPYC).", "Together these used 2.9 vCPU-hours."]}}